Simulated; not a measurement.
{"formula": "BaSr2Cu3O6", "space_group": "P4/mmm", "property": "relaxed structure and formation energy", "method": {"name": "r²SCAN", "program": "dft", "known_error": "On oxides and halides in our tests, it missed measured formation enthalpies by 0.07 eV per atom and volumes by 1% on average. Its competing phases and elements may have used any of our builds. Put on one zero, their energies agreed within 0.13 meV per atom in nine of ten, but about one magnetic run in fifty ended in another state."}, "notes": ["A learned potential took the relaxation's first steps, and DFT finished it. No distortion of lower symmetry was looked for, except any that an order of spins or orbitals brings, so the crystal may be unstable against one.", "The hull is built from a list of measured and predicted phases of these elements, in the same method. Most of those were relaxed by a learned potential and then loosely by DFT, which in a few left the potential's cell as it was.", "In our tests the cohesive energies of 22 transition metals missed by 0.4 eV per atom on average, and a compound carries its elements' errors in proportion.", "The states at the Fermi level are averaged over about 0.1 eV.", "A label such as Cu1 counts that element's sites, in the structure's order.", "The formation energy is relative to bcc Ba, fcc Sr (ferromagnetic in r²SCAN, unlike the real metal; the moments lower that metal by about 8 meV per Sr atom), fcc Cu and O₂ molecules.", "Our list of phases has no other structure of this formula, so none was compared.", "Without a U, r²SCAN can turn an insulating oxide or halide with moments into a metal.", "r²SCAN can give a metal moments that are too large, or that the real one lacks, and can choose the wrong order."], "caution": "Some of these results are doubtful; see the notes after them.", "values": {"formation_energy_eV_per_atom": -1.821, "energy_above_hull_meV_per_atom": 94, "cohesive_energy_eV_per_atom": 4.68, "band_gap_eV": 0.0, "states_at_fermi_level_per_eV_per_atom": 0.52, "unenhanced_sommerfeld_coefficient_mJ_per_K2_per_mol_of_atoms": 1.22, "density_g_per_cm3": 5.58, "volume_Å3_per_atom": 14.87, "magnetic_order": "antiferromagnetic", "kind_of_order_is_decided_in_this_method": false, "net_moment_μB_per_formula_unit": 0.0, "dimensions_of_bonding": 3, "is_polar": false, "nearest_neighbours_Å": {"Cu–O": 1.76, "Sr–O": 2.61, "Ba–O": 2.74}, "neighbours": {"Ba": "8 O at 2.74 Å", "Sr": "8 O (4 at 2.61 and 4 at 2.77 Å)", "Cu1": "2 O at 1.76 Å (180° apart)", "Cu2": "5 O (4 at 1.91 and 1 at 2.30 Å) [CuO₅ square pyramid]", "O1": "2 Cu at 1.76 and 2.30 Å (180° apart) and 4 Sr at 2.77 Å", "O2": "2 Cu at 1.91 Å (173° apart), 2 Sr at 2.61 Å and 2 Ba at 2.74 Å"}, "shortest_distances_of_other_pairs_Å": {"Sr–Cu": 3.17, "Ba–Cu": 3.4, "Ba–Sr": 3.74, "Ba–Ba": 3.81, "Sr–Sr": 3.81, "Cu–Cu": 3.81}, "lowest_mixture_of_other_formulas": [{"formula": "SrCuO2", "space_group": "Cmcm", "share_of_atoms": 0.667, "formation_energy_eV_per_atom": -1.941, "structure_is_from": "the Materials Project"}, {"formula": "BaCuO2", "space_group": "Cmcm", "share_of_atoms": 0.333, "formation_energy_eV_per_atom": -1.864, "structure_is_from": "the Materials Project"}], "energy_above_that_mixture_meV_per_atom": 94}, "structure": {"cell": {"a": 3.814, "c": 12.267}, "sites": [["Ba", "1a", 0, 0, 0], ["Sr", "2g", 0, 0, 0.3051], ["Cu", "1d", 0.5, 0.5, 0.5], ["Cu", "2h", 0.5, 0.5, 0.1691], ["O", "2h", 0.5, 0.5, 0.3562], ["O", "4i", 0, 0.5, 0.1601]], "relaxed_in": "r²SCAN", "before_relaxation": {"source": "a calculated one from the Alexandria database", "space_group": "P4/mmm", "cell": {"a": 3.866, "c": 12.45}, "sites": [["Ba", "1a", 0, 0, 0], ["Sr", "2g", 0, 0, 0.3028], ["Cu", "1d", 0.5, 0.5, 0.5], ["Cu", "2h", 0.5, 0.5, 0.1698], ["O", "2h", 0.5, 0.5, 0.3569], ["O", "4i", 0, 0.5, 0.1592]]}}, "notes_on_the_results": {"notes": ["Through its 8 O, Ba shares faces with 2 Sr, edges with 4 Ba and 8 Cu, and corners with 8 Sr. Through its 8 O, Sr shares faces with 1 Ba, 4 Sr and 4 Cu, and corners with 4 Ba, 4 Sr and 4 Cu. Through its 2 O, Cu1 shares corners with 8 Sr and 2 Cu (Cu–O–Cu 180°). Through its 5 O, Cu2 shares faces with 4 Sr, edges with 4 Ba, and corners with 5 Cu (Cu–O–Cu 173 to 180°).", "The magnetic order is undecided, since the lowest states are too close to rank with confidence."]}, "run_times": {"relaxation_and_ground_state": ["The learned potential PET-MAD, first guess at the structure, which DFT may not use (12 atoms): 13 s on 4 vCPUs (Intel Xeon).", "r²SCAN single point, 17 runs: from 17 s (12 atoms, 50 k-points, spin-polarised) to 1.9 min (12 atoms, 128 k-points, spin-polarised, light settings) on 4 vCPUs (AMD EPYC), summing to 10 min.", "r²SCAN single point, 13 runs (spin-polarised): from 11 s (24 atoms, 72 k-points, light settings) to 37 s (24 atoms, 256 k-points) on 16 vCPUs, summing to 4.0 min.", "r²SCAN relaxation, 3 runs (spin-polarised): from 15 s (12 atoms, 196 k-points, 6 steps) to 21 s (24 atoms, 100 k-points, 5 steps) on 16 vCPUs (AMD EPYC), summing to 56 s.", "r²SCAN single point with band energies (24 atoms, 256 k-points, bands at 65 k-points, spin-polarised): 26 s on 16 vCPUs (AMD EPYC).", "Together these used 2.1 vCPU-hours."]}}